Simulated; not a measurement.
{"formula": "GaAs", "space_group": "F-43m", "property": "point defect", "of": {"defect": "I on As's site"}, "method": {"name": "HSE06 supercell at one k-point, with the atoms relaxed from where r²SCAN left them after a search in PBEsol, and corrected for its size, with r²SCAN's changes of energy in a larger supercell of 128 atoms", "program": "VASP 6.6.1, with our DFT code for the band gap and the permittivities, and pydefect 0.10.1 for the correction", "known_error": "This sort of defect wasn't checked systematically, but donors' levels deeper than 0.1 eV were 0.3 eV from measured ones on average, and anion vacancies' 0.5 eV; those tests had no larger supercell and no relaxation in the hybrid. This method failed a later check on impurities of many sorts, though it would have passed without the cases in Ge. It missed 11 of 52 measured levels, and we allowed at most a fifth. With each missed one put at a band edge, it was off by 17% of the gap on average, and a guess of mid-gap by 24%. That leaves out 54 more, which it hadn't settled or hadn't been run for. Of the 33 in hosts other than Ge it missed 2, and was off by 9%, against that guess's 24%."}, "notes": ["Only the nearest neighbours are listed, so longer bonds may be left out.", "A shallow level's depth isn't the hybrid's own, since the model takes its mass and permittivity from the study in r²SCAN."], "values": {"host_band_gap_eV": 1.35, "stable_charges": [2, 1, 0], "transition_levels": [{"charges": "+2/+1", "above_valence_band_eV": 1.33, "below_conduction_band_eV": 0.02, "kind": "shallow donor"}, {"charges": "+1/0", "above_valence_band_eV": 1.35, "below_conduction_band_eV": 0.0, "kind": "shallow donor"}]}, "structure": {"cell": {"a": 5.666}, "sites": [["Ga", "4a", 0, 0, 0], ["As", "4c", 0.25, 0.25, 0.25]], "relaxed_in": "r²SCAN", "starting_structure": "a measured one from the Crystallography Open Database"}, "ground_state": {"method": "r²SCAN", "program": "our DFT code", "energy_above_hull_meV_per_atom": 0, "magnetic_order": "none"}, "notes_on_the_results": {"notes": ["Charges from +2 to −2 were calculated, in a supercell of 54 atoms whose images lie 12.0 Å apart. There, at one mean-value k-point, away from Γ, VASP relaxed 21 defect structures with PBEsol, and then, with r²SCAN, the best at each charge that the defect held. A relaxation stops, often at its first step in the second functional, once it is predicted to gain under 4 meV more in the first or 8 meV in the second, and that gain is counted. One that runs out of steps may have up to 50 meV left. The size correction (after Kumagai and Oba) uses a static permittivity of 13.6.", "VASP then relaxed the perfect cell and five of the defect's structures in HSE06, on the same lattice. The perfect cell's atoms hardly moved. The valence-band top is the perfect cell's highest level, moved by r²SCAN's step from its k-point to the true top, and the gap of 1.4 eV is HSE06's by our DFT code.", "With r²SCAN, VASP also relaxed the states that are stable or nearly so in a larger supercell, of 128 atoms whose images lie 16.0 Å apart, and corrected them likewise. That changed their energies by −0.04 eV at +2, −0.05 eV at +1 and −0.03 eV at 0. HSE06 wasn't run in that cell, and its energies at those charges are given the same changes.", "As the Fermi level rises through the gap, the defect's charge goes from +2 to +1, then 0. (+2/+1) is shallow: no deeper state of its electron was found, and a hydrogen-like model with a calculated band mass of 0.072 free-electron masses binds it by roughly 0.021 eV. (+1/0) is shallow: no deeper state of its electron was found, and a hydrogen-like model with a calculated band mass of 0.072 free-electron masses binds it by under 0.01 eV. No negative state was found to be stable in the gap (though the crossing (+2/−1) lies only 0.41 eV inside the conduction band).", "Counting from the valence-band top, the study from r²SCAN's energies, in the same gap, has (+2/+1) shallow, about 0.021 eV from the conduction-band bottom by a hydrogen-like model; (+1/0) at 1.33 eV.", "At a charge of +2, it has 4 Ga at 2.81 to 2.86 Å, where As had 4 Ga at 2.45 Å.", "At a charge of 0 it can rearrange, but the best such structure that was found misses being stable by 0.33 eV where it comes nearest: it has 3 Ga at 2.79 to 2.81 Å, where As had 4 Ga at 2.45 Å (of which 1 Ga is now 3.69 Å away), and lies 0.3 Å off the site, and one Ga atom has moved 1.5 Å away from the defect's site.", "The defect's own relaxation in HSE06 gained 0.00 eV at +2, 0.00 eV at +1, 0.01 eV at 0, 0.02 eV at −1 and 0.01 eV at −2.", "The functionals r²SCAN, HSE06 and DD-RSH-CAM agree that this defect can turn positive (a donor level), and that it is stable at a charge of +2, +1 and 0. A level counts here however deep it is, and needn't dope the crystal. Of the levels that can be compared, (+1/0) differs most: r²SCAN, HSE06 and DD-RSH-CAM put it 99%, 100% and 100% of the way up their gaps, and differ by 1% of the gap. In HSE06 and DD-RSH-CAM it is taken as shallow, with a hydrogen-like model's depth. These results aren't independent: each hybrid starts from r²SCAN's structures and spins and tries no other charge, and r²SCAN takes HSE06's band edges.", "The remaining notes are on the crystal's structure and ground state.", "At its size, the gap in r²SCAN is typically 20 to 40% too narrow, by our tests, and can be under half the real one."]}, "run_times": {"this_property": ["Our DFT code, r²SCAN single point (2 atoms, 6×6×6 k-mesh): 3 s on 4 vCPUs (AMD EPYC).", "Our DFT code, HSE06 single point with band energies (2 atoms, 7×7×7 k-mesh, bands at 1 k-point): 8 s on 16 vCPUs (AMD EPYC).", "Our DFT code, r²SCAN single point with band energies (2 atoms, 7×7×7 k-mesh, bands at 4 k-points): 4 s on 4 vCPUs (AMD EPYC).", "Our DFT code, r²SCAN DFPT Γ-point phonons, permittivity and Born charges with their ground state (2 atoms, 8×8×8 k-mesh, further k-points of its own for the field's response): 16 s on 4 vCPUs (Intel Xeon).", "pydefect, finite-size charge corrections, 28 runs: 2 to 3 s each on 4 vCPUs (AMD EPYC), summing to 69 s.", "Its runs, timed or not, include those on the perfect crystal, and the semilocal search for the defect's structures."]}}